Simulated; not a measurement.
{"formula": "V3Sn", "space_group": "Pm-3n", "property": "relaxed structure and ground state", "method": {"name": "r²SCANh", "program": "dft", "in_general": "The crystal is relaxed with density functional theory in a plane-wave PAW code, using r²SCANh, a hybrid of r²SCAN with a tenth of exact exchange, with spin. DFT starts from a learned potential's guess (PET-MAD or PET-OMat) where that lies near the starting structure, and from the starting structure too where the guess goes far. A few collinear magnetic orders are tried wherever a moment survives, and the relaxation keeps the starting symmetry unless such an order lowers it. All this is at 0 K, for perfectly ordered crystals, without zero-point energy, spin–orbit coupling, a Hubbard U or long-range dispersion forces. Here r²SCAN relaxes each crystal first and searches its magnetic orders. r²SCANh then relaxes it again on a coarser k-mesh, and its energy is corrected to the usual mesh by the change that r²SCAN shows between the two. That leaves an error of about 2 meV per atom in an insulator, and up to 20 in a metal. Where both functionals give a crystal no moments and a gap of over 0.15 eV, and r²SCAN shows that the coarser mesh displaces its structure, that is corrected in the same way."}, "caution": "Some of these results are doubtful; see the notes after them.", "values": {"volume_Å3_per_atom": 16.29, "density_g_per_cm3": 6.92, "band_gap_eV": 0.2, "least_direct_gap_eV": 0.44, "magnetic_order": "antiferromagnetic", "net_spin_moment_μB_per_formula_unit": 0.0, "largest_atomic_spin_moment_μB": 1.89}, "structure": {"cell": {"a": 5.07}, "sites": [["V", "6c", 0.25, 0, 0.5], ["Sn", "2a", 0, 0, 0]], "relaxed_in": "r²SCANh", "starting_structure": "a measured one from the Crystallography Open Database", "before_relaxation": {"space_group": "Pm-3n", "cell": {"a": 4.97}, "sites": [["V", "6c", 0.25, 0, 0.5], ["Sn", "2a", 0, 0, 0]]}}, "measured": ["Measured at an unlisted temperature: a = 4.970 Å (Kanematsu, Transactions of the Japan Institute of Metals, 1986; COD 1540204). The relaxed volume is 6.2% larger."], "notes_on_the_results": {"notes": ["Relaxed V₃Sn: space group Pm-3n, 8 atoms in the primitive cell, 16.29 Å³ per atom, 6.92 g/cm³", "Neighbours: V has 10 V (2 at 2.54 and 8 at 3.10 Å) and 4 Sn at 2.83 Å. Sn has 12 V at 2.83 Å [icosahedron].", "Formation energy: −0.345 eV per atom, from bcc V (space group Im-3m) and grey Sn (space group Fd-3m).", "Magnetism: antiferromagnetic, with no net moment. Spins are opposed in all of the V–V pairs at 2.54 Å and in half at 3.10 Å. The spins form alternating (111) layers, 1.5 Å apart. The moments within atomic spheres, whose radii are about 0.4 of each atom's shortest bond and so grow with it, are V ±1.89 μB. This order is the lowest that a search in r²SCAN found from 18 collinear starts. r²SCANh didn't give both parallel and opposed spins in states that can be compared, so no energy between orders is given. In r²SCAN itself, the best order with opposed spins lies 56 meV per V below parallel spins.", "This order shifts atoms by up to 0.03 Å, which is averaged out in the structure above.", "r²SCANh began from r²SCAN's result, and ran on a coarser k-mesh. r²SCAN makes this crystal a metal, unlike r²SCANh, so it can't correct the energy for that mesh, which may leave it off by a few meV per atom.", "r²SCAN had relaxed the crystal to 15.87 Å³ per atom.", "Band gap (r²SCANh): 0.20 eV, indirect, from a point near k = (0.2, 0.2, 0.2) to a point near k = (0.46, 0.46, 0.46). The least direct gap is 0.44 eV, at a point near k = (0.22, 0.22, 0.22). Here k is in the reciprocal axes of the conventional cell. On this structure r²SCAN has no gap."]}, "run_times": {"this_calculation": ["r²SCAN single point, 19 runs: from 5 s (8 atoms, 256 k-points, light settings) to 56 s (8 atoms, 686 k-points, spin-polarised) on 4 vCPUs (AMD EPYC), summing to 5.6 min.", "r²SCAN single point, 5 runs (16 atoms, 128 k-points, spin-polarised, light settings): 6 to 15 s each on 16 vCPUs, summing to 41 s.", "r²SCAN relaxation, 4 runs (8 atoms, spin-polarised): from 9 s (500 k-points, 4 steps) to 25 s (256 k-points, 7 steps) on 16 vCPUs, summing to 55 s.", "r²SCANh single point, 2 runs (8 atoms, spin-polarised): 36 s (108 k-points) and 62 s (5×5×5 k-mesh) on 16 vCPUs.", "r²SCANh single point, 3 runs (8 atoms): from 31 s (5×5×5 k-mesh) to 98 s (5×5×5 k-mesh, spin-polarised) on 16 vCPUs (AMD EPYC), summing to 3.6 min.", "r²SCANh relaxation (8 atoms, 5×5×5 k-mesh, spin-polarised, 6 steps): 2.5 min on 16 vCPUs (Intel Xeon).", "r²SCAN single point with band energies, 4 runs (8 atoms, 686 k-points, spin-polarised): from 10 s (bands at 11 k-points) to 26 s (bands at 572 k-points) on 16 vCPUs, summing to 68 s.", "r²SCANh single point with band energies, 3 runs (8 atoms, 108 k-points, spin-polarised): from 76 s (bands at 11 k-points) to 85 s (bands at 12 k-points) on 16 vCPUs (Intel Xeon), summing to 4.0 min.", "Together these used 4.2 vCPU-hours."]}}